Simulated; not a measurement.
{"formula": "Sc5PtAg4", "space_group": "P4/mmm", "property": "orbital make-up of the electronic states", "method": {"name": "r²SCAN, with Löwdin's projections of the states", "program": "our DFT code", "known_error": "In our tests on 61 crystals, our DFT code and VASP agreed within 0.05 eV on a centre and 1 point on a share nine times in ten, but another choice of orbitals often changes a share by 10 to 60% of itself, and typically moves a centre by 0.1 eV, or by 0.3 for an early metal's d and 0.7 for a metal's p."}, "notes": ["Our DFT code projects the states on free atoms' orbitals, made orthogonal by Löwdin's method, and our own script averages over energy, so counts and shares are approximate.", "A shell's centre is the mean energy of the middle 80% of its filled states, over all its element's atoms, and its marks are the means around their 10% and 90% points. Its count includes its share of the bonds, so a formally empty shell has one too.", "Energies are from the Fermi level, and states are counted down to −12 eV, or −17 for Sc 3d. A shell may have gaps between its marks, so its centre is a mean and needn't be a level. Weight in a distant band can pull a mark far out, and the centre too.", "Densities of states are of both spins, and are converged to about 5%, except beside narrow peaks and in dips. Those at the Fermi level are averaged over about 0.1 eV, so beside a steep edge they take in its tail.", "The rest of the states lies in shells that aren't named, such as most elements' outer s, or in no orbital, as between the atoms. Most metals' empty p shells aren't projected on, so their neighbours' counts and shares take in part of that weight.", "The d shell of Sc is wide enough to take in part of the neighbours' states, so its weight in the filled states and at the Fermi level can be too high.", "These states are calculated without spin–orbit coupling, which would split Pt 5d."], "values": {"filled_shells": {"Sc 3d": {"electrons_per_atom": 1.8, "centre_eV": -2.02, "lower_mark_eV": -5.4, "upper_mark_eV": -0.2}, "Pt 5d": {"electrons_per_atom": 9.0, "centre_eV": -3.81, "lower_mark_eV": -4.9, "upper_mark_eV": -2.5}, "Ag 4d": {"electrons_per_atom": 9.7, "centre_eV": -5.36, "lower_mark_eV": -5.8, "upper_mark_eV": -4.6}}, "states_at_the_fermi_level_per_eV_per_atom": 0.65, "mean_states_per_eV_per_atom_in_ranges_from_the_fermi_level": {"−1.5 to 0 eV": 0.55, "−0.3 to 0 eV": 0.66, "0 to 0.3 eV": 0.75, "0 to 1.5 eV": 1.13}, "shares_at_the_fermi_level_percent": {"Sc 3d": 64, "Ag 4d": 4, "Pt 5d": 3, "the rest": 29}, "states_at_the_fermi_level_per_eV_per_atom_of_its_element": {"Sc 3d": 0.83, "Pt 5d": 0.2, "Ag 4d": 0.065}}, "structure": {"cell": {"a": 3.381, "c": 17.013}, "sites": [["Sc", "1a", 0, 0, 0], ["Sc", "2g", 0, 0, 0.2034], ["Sc", "2g", 0, 0, 0.4083], ["Pt", "1d", 0.5, 0.5, 0.5], ["Ag", "2h", 0.5, 0.5, 0.101], ["Ag", "2h", 0.5, 0.5, 0.3046]], "relaxed_in": "r²SCAN", "starting_structure": "a calculated one from the Alexandria database"}, "ground_state": {"method": "r²SCAN", "program": "our DFT code", "energy_above_hull_meV_per_atom": 27, "magnetic_order": "none"}, "notes_on_the_results": {"notes": ["Within 1.5 eV of the Fermi level the density of states, per eV and atom and averaged over about 0.1 eV, is highest (1.63) at +0.60 eV. It stays above half of that from +0.23 to +0.83 eV. Within 1.5 eV of the Fermi level it is lowest (0.25) at −1.45 eV."]}, "run_times": {"this_property": ["Our DFT code, r²SCAN single point with density of states (10 atoms, 363 k-points, 1,444-point k-mesh for the density of states): 16 s on 16 vCPUs (AMD EPYC)."]}}